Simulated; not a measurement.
{"film": "amorphous Ga–Zn oxide (Ga:Zn = 1:2)", "defect": "one added O", "method": "Plane-wave PAW DFT in our DFT code, at the one k-point (¼, ¼, ¼) and at the film's own fixed lattice. r²SCAN found the structures, with the middle of a smooth cutoff at 330 eV in the searches and then at 540 eV. HSE06, DD-PBE0 and HISS are single points at those structures, at 510 eV. DD-PBE0 has 1/ε∞ = 0.302 of exact exchange, by the film's calculated ε∞, and HISS is a double range-separated hybrid. An even number of electrons was relaxed without spin, and then tested for a lower magnetic state in r²SCAN, but in the hybrids only at a peroxide's saddles with a narrow gap. \"HSE06, relaxed\" is no single point, but has each structure converged again in HSE06. At each charge DFT relaxed starting structures about the site. Where a first round of those gave a form of the wanted sort, with an even number of electrons, a learned potential proposed more. The lowest form of that sort was taken, which needn't be the lowest in the cell. Where hops were searched, it then settled, step by step, into any lower minimum that it reaches with its charge kept, either over less than 0.2 eV or, if that minimum is no hop away, by a way no higher than its lowest hop. The film wasn't annealed about it. At −2 the added O is an oxide ion like the rest, and is taken to be the one that is left over when all O are matched to the perfect film's sites by the least movement. At 0 two O are bonded, as a peroxide. The first starts lay within about 3.5 Å of the chosen O, and were followed wherever they relaxed to. The charge −1, which has one hole within 4.2 Å of the added O, was searched from their forms. A single hole counts as trapped if two atoms have at least 0.45 of its spin in r²SCAN, by Hirshfeld's moments. r²SCAN tends to spread a hole, and to distort the film too little about it. It may find none where a hybrid would, and the hybrids' single points may bind one too weakly. That, or a missed form, would make the correlation energy U too low. So a hole was also relaxed in HSE06 directly, with the metals pushed back from one O near the defect, and the spin set there. It began from r²SCAN's lowest minimum, or from the form with no hole, and r²SCAN's starts may include its result. In \"HSE06, relaxed\", levels and comparisons between sites take the lower of the two forms, unless that hole went over 4.2 Å away. Where it's over 0.1 eV the lower, those comparisons leave out the other methods' values that involve this charge, as a film's means always do. They leave out those values in every method where HSE06's hole didn't stay at the defect, and r²SCAN's lies over 0.2 eV above one that spread or went elsewhere. A formation energy has the Fermi level at the same method's conduction edge, counts O from ½O₂ at rest, and has Kumagai and Oba's correction for a charge's images. A level (q/q′) is the Fermi level at which those charges' lowest forms tie. Unless they say otherwise, levels are counted from the same method's conduction edge in the perfect cell, with its atoms at rest, so a positive one is in the band. The valence edge is that cell's highest filled level, and a level under it means that the holes would rather be in the band. Two charges' forms may lie at different places, and what is calculated from both then includes the energy of that move. A site that has no such form, as one that traps nothing, has no value. Two sites that lead to one form count once. Each quantity is over the sites that have it in all the methods shown, if there are at least four, and a method that lacks over a fifth of its sites isn't shown. Any groups are by the metals about the defect's anion, or for a level or a filling about the O that was taken out.", "film's_making": "The film is modelled by 7 cubic, periodic and stoichiometric cells of 156 atoms, with no surface and no hydrogen of their own. A learned potential cooled each from a melt, at 30 K/ps from 1,900 to 700 K, at no pressure. Most compositions were cooled more slowly, but those like this one then tend to crystallise. 1 more of this film's cells was dropped for beginning to crystallise. r²SCAN relaxed the cells to zero pressure, though a cube keeps a shear stress of about 1 GPa, and aged them: it put a vacancy (neutral, and +2) or a proton at each O, or a hydride beside each metal atom, relaxed, undid that and relaxed again, and kept any form that was over 0.04 eV lower with no O–O or metal–metal bond. A wider search can still find lower ones. A sputtered or ALD film isn't made so, and its structure may differ.", "known_errors": {"levels": "At 30 sites of ten such defects in three compositions, r²SCAN's search was repeated with up to twice the starts and other random shakes. Of their 55 forms, 51 kept their energy within 0.05 eV. The other four differed by 0.3 to 0.5 eV (20 to 35% of r²SCAN's mean gap), two each way, so a search can miss a lower form. In cells four times as large, relaxed again in r²SCAN at the lower cutoff and with no new search, 55 formation energies moved by 0.13 eV, and 39 levels by 0.12 (root mean squares; both about 9% of that gap). Those of charged added O, of two holes and of two trapped electrons moved by up to 0.5. At the same structures, 16 r²SCAN levels differed in VASP by 0.04 eV, and 47 formation energies by 0.08 (root mean squares; 3 and 6% of that gap). From each method's conduction edge, 27 two-electron levels of added O, and of N, F or Cl in an O's place, lay on average 0.60 eV higher in r²SCAN than in the RPA with G₀W₀'s edge, and 0.42 higher in HSE06 (20 and 14% of G₀W₀'s gap). DD-PBE0's and HISS's differed from the RPA's by 2 and 4% of it (root mean squares)."}, "lab_check": {"levels": "No energy or level of this defect in an amorphous film was compared with a measurement, so those and their trends with composition are unchecked. We found no sound measured energy of a peroxide of In, Ga or Zn. In crystals, the enthalpies of making Li₂O₂, SrO₂ and BaO₂ from their metals' oxides and O₂ were compared with measured ones, at 298 K and with r²SCAN's harmonic modes. HSE06's were too high by 0.29 eV for each added O (a root mean square; 49% of their size), which misses our bar of 0.2 eV, DD-PBE0's by 49%, HISS's by 41% and r²SCAN's by 27%. HSE06's changes between metals were off by 17% of the measured changes, within our bar of 50%. HSE06's gap of amorphous InGaZnO₄ is 21% under measured ones, and DD-PBE0's and HISS's are 8 to 9% over."}, "density_g/cm³": 5.14, "sites": "14 in 7 cells, each an O that was chosen at random, apart from its cell's others", "of_which_are_in_a_lower_form_of_their_cell,_to_which_the_defect_led,_and_needn't_be_typical": 1, "of_which_had_their_hops_searched,_and_so_could_settle_lower": 14, "mean_gap_eV": {"r²SCAN": 1.53, "HSE06": 2.75, "DD-PBE0": 3.97, "HISS": 3.65, "HSE06, relaxed": 2.78}, "sites_with_a_form_from_r²SCAN's_search,_by_charge": {"0": 14, "−1": 14, "−2": 14}, "sites_with_both_even_charges,_by_the_stablest_at_the_conduction_edge": {"r²SCAN": {"−2": 14}, "HSE06": {"−2": 14}, "DD-PBE0": {"−2": 14}, "HISS": {"−2": 14}, "HSE06, relaxed": {"−2": 14}}, "the level (0/−2) from the conduction edge, in eV": {"sites": 14, "mean": {"r²SCAN": -1.15, "HSE06": -1.38, "DD-PBE0": -1.89, "HISS": -1.8, "HSE06, relaxed": -1.39}, "standard_deviation": {"r²SCAN": 0.23, "HSE06": 0.24, "DD-PBE0": 0.24, "HISS": 0.25, "HSE06, relaxed": 0.23}, "least": {"r²SCAN": -1.53, "HSE06": -1.76, "DD-PBE0": -2.3, "HISS": -2.25, "HSE06, relaxed": -1.77}, "most": {"r²SCAN": -0.85, "HSE06": -1.05, "DD-PBE0": -1.55, "HISS": -1.4, "HSE06, relaxed": -1.07}}, "the level (0/−1) from the conduction edge, in eV": {"sites": 14, "mean": {"HSE06, relaxed": -1.07}, "standard_deviation": {"HSE06, relaxed": 0.41}, "least": {"HSE06, relaxed": -1.73}, "most": {"HSE06, relaxed": -0.53}}, "the level (−1/−2) from the conduction edge, in eV": {"sites": 14, "mean": {"HSE06, relaxed": -1.72}, "standard_deviation": {"HSE06, relaxed": 0.21}, "least": {"HSE06, relaxed": -2.26}, "most": {"HSE06, relaxed": -1.46}}, "the level (0/−2) over the valence edge, in eV": {"sites": 14, "mean": {"r²SCAN": 0.38, "HSE06": 1.36, "DD-PBE0": 2.07, "HISS": 1.85, "HSE06, relaxed": 1.39}, "standard_deviation": {"r²SCAN": 0.27, "HSE06": 0.28, "DD-PBE0": 0.28, "HISS": 0.29, "HSE06, relaxed": 0.27}, "least": {"r²SCAN": -0.19, "HSE06": 0.76, "DD-PBE0": 1.44, "HISS": 1.15, "HSE06, relaxed": 0.83}, "most": {"r²SCAN": 0.78, "HSE06": 1.76, "DD-PBE0": 2.48, "HISS": 2.24, "HSE06, relaxed": 1.78}}, "the level (0/−1) over the valence edge, in eV": {"sites": 14, "mean": {"HSE06, relaxed": 1.71}, "standard_deviation": {"HSE06, relaxed": 0.45}, "least": {"HSE06, relaxed": 0.88}, "most": {"HSE06, relaxed": 2.29}}, "the level (−1/−2) over the valence edge, in eV": {"sites": 14, "mean": {"HSE06, relaxed": 1.06}, "standard_deviation": {"HSE06, relaxed": 0.22}, "least": {"HSE06, relaxed": 0.52}, "most": {"HSE06, relaxed": 1.36}}, "the correlation energy U, which is the second electron's level less the first's, in eV": {"sites": 14, "mean": {"HSE06, relaxed": -0.65}, "standard_deviation": {"HSE06, relaxed": 0.46}, "least": {"HSE06, relaxed": -1.44}, "most": {"HSE06, relaxed": 0.07}}, "the formation energy at charge 0, in eV": {"sites": 14, "mean": {"r²SCAN": 0.61, "HSE06": 0.77, "DD-PBE0": 0.76, "HISS": 0.71, "HSE06, relaxed": 0.76}, "standard_deviation": {"r²SCAN": 0.24, "HSE06": 0.26, "DD-PBE0": 0.27, "HISS": 0.31, "HSE06, relaxed": 0.26}, "least": {"r²SCAN": 0.27, "HSE06": 0.41, "DD-PBE0": 0.38, "HISS": 0.25, "HSE06, relaxed": 0.4}, "most": {"r²SCAN": 0.99, "HSE06": 1.17, "DD-PBE0": 1.16, "HISS": 1.19, "HSE06, relaxed": 1.15}}, "the formation energy at charge −1, in eV": {"sites": 13, "mean": {"HSE06, relaxed": -0.28}, "standard_deviation": {"HSE06, relaxed": 0.33}, "least": {"HSE06, relaxed": -0.94}, "most": {"HSE06, relaxed": 0.25}}, "the formation energy at charge −2, in eV": {"sites": 14, "mean": {"r²SCAN": -1.69, "HSE06": -1.99, "DD-PBE0": -3.03, "HISS": -2.89, "HSE06, relaxed": -2.02}, "standard_deviation": {"r²SCAN": 0.33, "HSE06": 0.35, "DD-PBE0": 0.36, "HISS": 0.4, "HSE06, relaxed": 0.34}, "least": {"r²SCAN": -2.37, "HSE06": -2.77, "DD-PBE0": -3.86, "HISS": -3.84, "HSE06, relaxed": -2.75}, "most": {"r²SCAN": -1.15, "HSE06": -1.41, "DD-PBE0": -2.43, "HISS": -2.23, "HSE06, relaxed": -1.45}, "HSE06's_mean_by_the_metals": {"GaZn2": "-1.96 at 3 sites", "GaZn3": "-2.26 at 3 sites"}}}